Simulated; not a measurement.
{"material": "amorphous SiO₂/largely crystalline HfO₂ with an oxide layer of 75% Sr and 25% Mg", "family": "dipole layers between amorphous silica and largely crystalline hafnia", "design": {"dopant": "Mg", "codopant": "Sr", "share": 75}, "added_cations_1e14_per_cm2": {"Mg": 1.81, "Sr": 5.44}, "method": "Learned potentials made this structure. NEP89 quenched the two films, and PET-MAD relaxed them, and then, with every mass set to 25 u, melted the middle of the stack at 5000 K, held it at 3200 K for 4.5 ps, cooled it to 1400 K in 9 ps and then to 100 K, and relaxed it. r²SCAN at 500 eV (PAW, Γ point, dipole correction) then relaxed it for up to 12 steps, towards 0.12 eV/Å. Atoms tagged 0 stayed where the potentials put them, and those tagged 2 moved as one body. The undoped stacks' and crystalline oxides' values were calculated beforehand in the DFT code, with the same PAW files. A threshold shift is the vacuum step of a blank, which is the same stack with a layer of HfO₂, less this stack's.", "check_against_measurements": "This method missed its check: for six elements, differences between mean shifts were 0.32 V off, where 0.25 was allowed and predicting no change gives 0.44. That supports a large change's direction, and not its size. The other quantities are unchecked. Measured with Sr alone, in other stacks: the most negative of five caps of unknown dose (Kirsch et al., Applied Physics Letters, 2008), whose shifts were 0.25 to 0.6 V in size (Sivasubramani et al., VLSI Symposium 2007).", "limits": "There is no silicon channel, gate metal or fixed charge, and the layer was put at the interface by hand. The potentials have no explicit long-range electrostatics. PET-MAD's energies favour large dipoles more than r²SCAN's do, so it probably exaggerates differences between layers. The slab's free faces can set its gap. The melt's height is fixed by an assumed volume for each oxide, which the added thickness mostly repeats.", "note": "This is one small glass. Its step scatters from glass to glass by 0.6 to 1.2 V, depending on the layer, so only the mean of many is a prediction. A state's shares are as the DFT code divides it among the atoms, and another division would give other shares.", "zero_of_the_shifts": "The blank only adds HfO₂ to HfO₂, which should shift nothing, yet its vacuum step lies 0.26 ± 0.05 V from that of the stack with no layer, for an unknown cause. So the zero of these shifts is unsure by about that much, and those from the blank were mostly more negative than the measured ones.", "threshold_shift_of_all_cells_V": {"mean": -1.016, "standard_error": 0.078, "cells": 127, "mean_from_the_stack_with_no_layer": -0.744}, "r2SCAN": {"vacuum_step_hafnia_less_silica_eV": -1.109, "slab_gap_eV": 4.092, "highest_filled_state_shares": {"Si": 0.04, "O": 0.95, "Hf": 0.0, "Sr": 0.02, "Mg": 0.0}, "lowest_empty_state_shares": {"Si": 0.06, "O": 0.62, "Hf": 0.1, "Sr": 0.2, "Mg": 0.02}, "threshold_shift_V": -0.686, "largest_force_left_eV_per_angstrom": 0.097, "dopants": {"Mg": {"effective_coordination_number": 4.19, "oxygen_bond_angstrom": 2.006, "share_of_its_oxygens_on_Si": 0.12, "share_of_its_oxygens_on_Hf": 0.88}, "Sr": {"effective_coordination_number": 5.18, "oxygen_bond_angstrom": 2.516, "share_of_its_oxygens_on_Si": 0.55, "share_of_its_oxygens_on_Hf": 0.59}}, "Si_O_Si_bridges": 42, "oxygens_on_one_Si": 12, "O_O_bonds": 0}, "structure_from_the_learned_potentials": {"cell_angstrom": [10.5, 10.5, 29.0], "elements": "Si O O Si O O Si O O O O O O O O O O O Si Si O Si O O O O Si Si O O Si O O Si Si O Si O Si Si O O O O Si Si O O O O O O O Si Si O O O Si Si Si O O Si O O O Si O O O Si O O O O Hf O O O O Hf O O O O Hf O O O O O O Hf O Hf O O Hf O O O O Hf Hf Hf Hf Hf O Hf Hf Hf Hf O Hf Hf Hf O Hf O O O O Hf O Hf O O O O O O O O O O Hf O O Hf O Hf O O O O O Sr O Sr Sr O Mg Sr Mg O O Sr Sr O", "tags": "0010011010001101100100001001101110110010011110000110110111001001011101011112112111121122221212222122122211212111212211221112211122121222112221121111111111111111", "positions_angstrom": [[9.808, 4.388, 6.158], [6.827, 3.411, 7.952], [2.203, 5.128, 13.451], [0.954, 9.727, 6.605], [6.502, 7.398, 5.609], [4.898, 7.001, 10.009], [2.985, 4.498, 9.286], [2.878, 5.903, 8.514], [8.576, 7.488, 9.934], [0.759, 0.532, 5.62], [5.803, 4.938, 6.161], [9.678, 7.114, 7.613], [4.743, 4.036, 14.94], [4.182, 0.929, 11.752], [9.866, 4.404, 7.773], [2.759, 8.214, 9.348], [9.299, 1.234, 11.94], [4.779, 7.23, 7.446], [6.358, 0.833, 6.593], [8.444, 10.474, 11.248], [8.28, 4.0, 5.764], [10.03, 7.358, 6.05], [0.396, 3.266, 5.665], [7.738, 0.859, 7.492], [5.871, 8.938, 15.672], [0.888, 8.255, 5.924], [6.811, 3.658, 6.355], [9.82, 6.795, 10.83], [6.806, 0.204, 11.418], [4.859, 0.7, 7.31], [0.084, 4.18, 9.188], [5.026, 6.68, 15.061], [6.514, 4.551, 10.347], [3.263, 0.778, 7.744], [5.876, 3.554, 9.276], [3.001, 4.725, 10.912], [3.914, 7.117, 8.79], [10.159, 9.804, 7.627], [5.726, 1.412, 11.443], [6.037, 6.415, 6.805], [4.265, 3.652, 8.771], [0.032, 3.24, 12.736], [5.864, 2.084, 10.007], [1.611, 3.707, 8.988], [5.295, 5.321, 14.182], [0.844, 1.93, 6.47], [7.196, 6.24, 7.963], [6.655, 10.052, 5.612], [10.175, 5.834, 5.483], [1.514, 1.577, 11.274], [10.49, 5.575, 9.98], [2.39, 1.992, 7.033], [0.509, 7.9, 10.892], [2.8, 0.647, 10.912], [7.415, 8.677, 6.007], [9.018, 6.184, 12.042], [9.951, 3.039, 10.216], [3.145, 0.819, 9.361], [9.21, 0.554, 8.139], [8.287, 7.394, 8.382], [0.052, 2.197, 11.507], [6.299, 2.237, 5.749], [8.869, 8.301, 5.362], [2.094, 8.201, 10.816], [10.222, 1.77, 7.67], [4.652, 5.676, 12.728], [8.671, 9.171, 12.108], [6.123, 7.411, 16.112], [7.6, 8.695, 7.649], [8.929, 0.187, 9.697], [2.43, 9.941, 7.273], [3.09, 5.641, 12.228], [9.907, 5.651, 19.808], [4.591, 1.151, 15.578], [6.432, 5.591, 19.973], [6.363, 9.054, 23.626], [8.094, 6.37, 19.27], [3.168, 2.463, 18.981], [2.864, 9.057, 23.628], [1.905, 2.422, 14.953], [0.664, 8.454, 18.511], [1.407, 1.595, 19.501], [2.804, 5.306, 20.06], [4.609, 6.651, 21.624], [7.63, 7.104, 15.55], [1.354, 0.619, 17.773], [4.608, 2.654, 23.2], [9.861, 6.615, 23.585], [1.111, 9.376, 21.815], [2.861, 3.802, 23.638], [8.544, 5.406, 17.531], [6.359, 1.361, 23.571], [3.102, 7.646, 18.759], [2.862, 10.491, 22.095], [1.103, 1.406, 21.615], [6.363, 10.492, 22.098], [4.607, 1.401, 21.615], [0.401, 3.197, 19.424], [9.862, 10.496, 22.101], [9.863, 9.059, 23.633], [9.939, 5.376, 14.668], [4.612, 9.374, 21.809], [8.111, 1.405, 21.619], [4.613, 7.908, 23.205], [0.898, 3.919, 14.383], [8.642, 1.711, 16.41], [1.109, 2.654, 23.205], [7.728, 1.547, 19.51], [6.356, 3.802, 23.628], [10.196, 4.229, 17.968], [9.579, 9.626, 18.213], [1.478, 6.542, 19.349], [8.114, 7.908, 23.206], [6.332, 0.053, 20.062], [6.359, 5.242, 22.104], [2.86, 5.243, 22.111], [4.584, 1.153, 19.506], [6.123, 2.364, 12.705], [1.112, 7.91, 23.21], [9.859, 1.363, 23.576], [6.011, 2.538, 19.171], [4.489, 10.229, 18.066], [1.214, 5.47, 17.713], [9.861, 5.245, 22.112], [8.114, 6.654, 21.623], [2.528, 9.388, 17.979], [9.756, 0.38, 19.784], [8.671, 2.705, 18.208], [8.112, 4.128, 21.818], [8.115, 9.376, 21.813], [8.234, 8.266, 18.785], [2.862, 6.615, 23.581], [7.619, 0.436, 17.803], [2.857, 1.36, 23.566], [1.11, 4.129, 21.823], [6.364, 6.612, 23.576], [8.268, 5.175, 15.501], [9.62, 10.382, 16.327], [4.607, 4.125, 21.813], [8.109, 2.656, 23.205], [9.859, 3.805, 23.637], [5.858, 2.348, 14.706], [2.808, 0.004, 20.0], [1.107, 6.656, 21.627], [2.771, 7.234, 11.969], [5.926, 6.85, 17.59], [6.884, 5.152, 13.852], [8.131, 3.919, 12.02], [2.381, 9.676, 11.468], [6.634, 6.778, 11.377], [8.443, 9.207, 14.473], [7.368, 3.306, 15.726], [2.596, 1.073, 16.042], [4.59, 4.589, 18.652], [5.897, 0.052, 16.669], [10.066, 3.257, 16.128], [2.616, 9.519, 16.026], [5.293, 8.096, 19.617], [3.821, 8.908, 14.204], [7.278, 0.864, 15.126]]}, "structure_after_r2SCAN": {"cell_angstrom": [10.5, 10.5, 29.0], "elements": "Si O O Si O O Si O O O O O O O O O O O Si Si O Si O O O O Si Si O O Si O O Si Si O Si O Si Si O O O O Si Si O O O O O O O Si Si O O O Si Si Si O O Si O O O Si O O O Si O O O O Hf O O O O Hf O O O O Hf O O O O O O Hf O Hf O O Hf O O O O Hf Hf Hf Hf Hf O Hf Hf Hf Hf O Hf Hf Hf O Hf O O O O Hf O Hf O O O O O O O O O O Hf O O Hf O Hf O O O O O Sr O Sr Sr O Mg Sr Mg O O Sr Sr O", "tags": "0010011010001101100100001001101110110010011110000110110111001001011101011112112111121122221212222122122211212111212211221112211122121222112221121111111111111111", "positions_angstrom": [[9.808, 4.388, 6.158], [6.827, 3.411, 7.952], [2.281, 5.219, 13.43], [0.954, 9.727, 6.605], [6.502, 7.398, 5.609], [4.906, 7.025, 10.008], [2.985, 4.497, 9.28], [2.878, 5.903, 8.514], [8.607, 7.472, 9.925], [0.759, 0.532, 5.62], [5.803, 4.938, 6.161], [9.678, 7.114, 7.613], [5.024, 4.375, 15.127], [4.197, 0.956, 11.766], [9.866, 4.404, 7.773], [2.77, 8.231, 9.317], [9.344, 1.218, 11.953], [4.779, 7.23, 7.446], [6.358, 0.833, 6.593], [8.437, 10.509, 11.238], [8.28, 4.0, 5.764], [10.03, 7.358, 6.05], [0.396, 3.266, 5.665], [7.738, 0.859, 7.492], [6.014, 9.275, 15.438], [0.888, 8.255, 5.924], [6.811, 3.658, 6.355], [9.86, 6.802, 10.825], [6.823, 0.302, 11.492], [4.859, 0.7, 7.31], [0.093, 4.182, 9.184], [5.188, 7.036, 14.732], [6.528, 4.611, 10.319], [3.263, 0.778, 7.744], [5.882, 3.59, 9.279], [3.001, 4.731, 10.896], [3.914, 7.117, 8.79], [10.159, 9.804, 7.627], [5.73, 1.502, 11.495], [6.037, 6.415, 6.805], [4.265, 3.652, 8.771], [0.04, 3.265, 12.735], [5.874, 2.138, 10.043], [1.616, 3.702, 8.975], [5.429, 5.537, 14.113], [0.844, 1.93, 6.47], [7.196, 6.24, 7.963], [6.655, 10.052, 5.612], [10.175, 5.834, 5.483], [1.532, 1.601, 11.263], [10.52, 5.58, 9.969], [2.39, 1.992, 7.033], [0.549, 7.911, 10.877], [2.82, 0.681, 10.912], [7.415, 8.677, 6.007], [9.081, 6.203, 12.054], [9.959, 3.045, 10.216], [3.162, 0.832, 9.36], [9.21, 0.554, 8.139], [8.287, 7.394, 8.382], [0.069, 2.218, 11.513], [6.299, 2.237, 5.749], [8.869, 8.301, 5.362], [2.129, 8.22, 10.793], [10.222, 1.77, 7.67], [4.722, 5.626, 12.654], [8.643, 9.161, 12.024], [6.237, 7.738, 15.861], [7.6, 8.695, 7.649], [8.908, 0.223, 9.692], [2.43, 9.941, 7.273], [3.158, 5.673, 12.19], [10.254, 5.887, 19.706], [4.883, 1.611, 15.8], [6.758, 5.862, 19.807], [6.7, 9.32, 23.49], [8.461, 6.599, 19.195], [3.497, 2.743, 18.9], [3.202, 9.323, 23.492], [2.238, 2.404, 14.529], [0.952, 8.712, 18.387], [1.743, 1.888, 19.371], [3.127, 5.562, 19.918], [4.947, 6.917, 21.488], [7.775, 7.439, 15.351], [1.711, 0.911, 17.646], [4.945, 2.919, 23.064], [10.198, 6.881, 23.449], [1.449, 9.642, 21.679], [3.198, 4.068, 23.502], [8.814, 5.665, 17.401], [6.696, 1.626, 23.435], [3.392, 7.924, 18.685], [3.199, 10.757, 21.959], [1.441, 1.672, 21.479], [6.701, 10.758, 21.962], [4.944, 1.667, 21.478], [0.667, 3.443, 19.233], [10.2, 10.761, 21.965], [10.2, 9.325, 23.497], [10.184, 5.421, 14.803], [4.95, 9.64, 21.673], [8.449, 1.67, 21.483], [4.95, 8.173, 23.069], [1.089, 3.889, 14.307], [8.967, 1.932, 16.316], [1.446, 2.919, 23.069], [8.056, 1.81, 19.384], [6.693, 4.068, 23.492], [10.514, 4.472, 17.756], [9.845, 9.842, 18.098], [1.792, 6.789, 19.227], [8.451, 8.174, 23.069], [6.669, 0.327, 19.932], [6.697, 5.508, 21.968], [3.197, 5.509, 21.974], [4.911, 1.402, 19.379], [6.099, 2.488, 12.734], [1.449, 8.176, 23.074], [10.197, 1.629, 23.44], [6.33, 2.784, 19.025], [4.818, 10.41, 18.0], [1.512, 5.733, 17.575], [10.199, 5.511, 21.975], [8.452, 6.92, 21.487], [2.829, 9.646, 17.874], [10.057, 0.616, 19.645], [8.922, 2.997, 18.043], [8.449, 4.394, 21.682], [8.453, 9.642, 21.676], [8.496, 8.473, 18.639], [3.199, 6.88, 23.445], [7.953, 0.667, 17.701], [3.195, 1.626, 23.43], [1.448, 4.395, 21.687], [6.702, 6.878, 23.44], [8.422, 5.519, 15.392], [9.906, 10.579, 16.205], [4.944, 4.391, 21.677], [8.447, 2.922, 23.069], [10.196, 4.07, 23.501], [6.104, 2.65, 14.753], [3.12, 0.277, 19.871], [1.445, 6.922, 21.491], [2.849, 7.268, 11.92], [5.986, 7.121, 17.297], [7.002, 5.367, 13.733], [8.151, 3.972, 11.981], [2.409, 9.699, 11.446], [6.673, 6.893, 11.41], [8.585, 9.523, 14.384], [7.785, 3.576, 15.548], [2.856, 1.321, 15.936], [4.898, 4.854, 18.467], [6.169, 0.294, 16.593], [10.624, 3.2, 16.112], [2.931, 9.778, 15.913], [5.624, 8.338, 19.449], [3.873, 9.103, 13.975], [7.498, 1.139, 15.08]]}, "run_times": ["melt and quench of 2 cells with the learned potential PET-MAD, 64 runs (160 atoms): 2,063 to 6,401 s each on 4 vCPUs (AMD EPYC, Intel Xeon).", "r²SCAN relaxation, 127 runs (160 atoms): 87 to 799 s each on 16 vCPUs (AMD EPYC, Intel Xeon).", "HSE06 single point, 4 runs (160 atoms): 402 to 529 s each on 16 vCPUs (AMD EPYC)."]}